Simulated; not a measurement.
{"formula": "CaFe3Si4O12", "space_group": "C2", "property": "band gap", "method": {"name": "HSE06, without phonons or spin–orbit coupling", "program": "dft", "known_error": "In our tests on 44 magnetic insulators of 3d metals, HSE06 missed the measured gap, mostly an edge of absorption, by 0.7 eV on average, and was usually too wide."}, "notes": ["Whether the gap is direct is judged in the zone of the magnetic cell, which is twice as large as the crystal's primitive cell and folds its bands.", "Excitations within a partly filled d shell can absorb light far below this gap.", "The remaining notes are on the crystal's structure and ground state.", "r²SCAN+U can choose the wrong magnetic order, or give one to a crystal that really has none."], "structure": {"cell": {"a": 9.795, "b": 9.069, "c": 5.246, "beta": 106.13}, "sites": [["Ca", "2a", 0, 0.0016, 0], ["Fe", "2a", 0, 0.6129, 0], ["Fe", "2b", 0, 0.4415, 0.5], ["Fe", "2b", 0, 0.7994, 0.5], ["Si", "4c", 0.2042, 0.2898, 1.0015], ["Si", "4c", 0.2087, 0.1099, 0.51], ["O", "4c", 0.1185, 0.4378, 0.8825], ["O", "4c", 0.1195, 0.615, 0.4034], ["O", "4c", 0.1249, 0.7958, 0.9086], ["O", "4c", 0.138, 0.954, 0.4193], ["O", "4c", 0.1473, 0.221, 0.2477], ["O", "4c", 0.1507, 0.1669, 0.7597]], "relaxed_in": "r²SCAN+U (U = 2.5 eV on Fe)", "starting_structure": "a calculated one from the Materials Project"}, "values": {"band_gap_eV": 3.16, "gap_type": "direct", "least_direct_gap_eV": 3.16, "sizes_of_the_largest_moments_within_atomic_spheres_μB": {"Fe": 3.51}}, "ground_state": {"method": "r²SCAN+U", "program": "dft", "energy_above_hull_meV_per_atom": 7, "band_gap_eV": 2.57, "magnetic_order": "antiferromagnetic"}, "run_times": {"this_property": ["HSE06 single point with band energies (40 atoms, 20 k-points, bands at 6 k-points, spin-polarised): 2.8 min on 16 vCPUs (AMD EPYC)."]}}